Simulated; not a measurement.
{"formula": "Li5SbS", "space_group": "P4/mmm", "property": "electric field gradients and quadrupole couplings", "method": {"name": "r²SCAN", "program": "dft", "known_error": "In our tests on 74 crystals, 83 quadrupole couplings of various elements lay typically 10% from the measured ones, and within 25% four times in five, though small ones can be far off."}, "notes": ["The gradients are for atoms at rest. Vzz is the tensor's principal value of largest size. A coupling is the size of eQVzz/h, for the isotope's tabulated quadrupole moment Q (Stone, IAEA, INDC(NDS)-0833, 2021). A site's number counts its element's sites in the structure's order.", "Spin–orbit coupling is left out, which can move the gradients at and beside Sb. In our tests it moved some heavy elements' by next to nothing, and Bi's in Bi₂Se₃ by over half."], "caution": "The crystal's structure or ground state is in some doubt; see the notes after the results.", "values": {"sites": {"Li1": {"Vzz_1e21_V_per_m2": 0.22, "asymmetry": 0.0, "isotope": "7Li", "quadrupole_coupling_size_MHz": 0.217, "highest_NQR_line_MHz": 0.109}, "Li2": {"Vzz_1e21_V_per_m2": -0.034, "asymmetry": 0.05, "isotope": "7Li", "quadrupole_coupling_size_MHz": 0.032, "highest_NQR_line_MHz": 0.016}, "Sb": {"Vzz_1e21_V_per_m2": 1.37, "asymmetry": 0.0, "Vzz_axis": "along c", "isotope": "121Sb", "quadrupole_coupling_size_MHz": 18.0, "highest_NQR_line_MHz": 5.4}, "S": {"Vzz_1e21_V_per_m2": 1.1, "asymmetry": 0.0, "isotope": "33S", "quadrupole_coupling_size_MHz": 1.84, "highest_NQR_line_MHz": 0.922}}}, "structure": {"cell": {"a": 4.297, "c": 6.372}, "sites": [["Li", "1a", 0, 0, 0], ["Li", "4i", 0, 0.5, 0.2861], ["Sb", "1c", 0.5, 0.5, 0], ["S", "1b", 0, 0, 0.5]], "relaxed_in": "r²SCAN", "starting_structure": "a calculated one from the Materials Project"}, "ground_state": {"method": "r²SCAN", "program": "dft", "energy_above_hull_meV_per_atom": 56, "magnetic_order": "none"}, "notes_on_the_results": {"notes": ["By Löwdin's projections, Sb's p orbital along the axis of Vzz holds 1.65 electrons, and the two across it 1.66 each on average. These counts move charge from anions to cations, so they compare only between sites with like neighbours, and to about 0.03 electron. In our tests an imbalance of under 0.2 electron followed the gradient poorly.", "The remaining notes are on the crystal's structure and ground state.", "Without spin–orbit coupling, a narrow gap in r²SCAN of a compound of Sb, Te, Hg or Tl can be too wide as well as too narrow."]}, "run_times": {"this_property": ["r²SCAN single point with electric field gradients (7 atoms, 288 k-points): 8 s on 4 vCPUs (Intel Xeon).", "r²SCAN single point (7 atoms, 288 k-points): 8 s on 4 vCPUs (Intel Xeon).", "Together these used 64 vCPU-seconds."]}}